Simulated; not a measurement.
{"formula": "TaHPo2", "space_group": "R3m", "property": "effective masses", "method": {"name": "r²SCAN+rVV10 without spin–orbit coupling or phonons, as the bare bands' conductivity masses, averaged over each edge's carriers at 300 K", "program": "The DFT code and BoltzTraP2 26.3.1", "known_error": "Without spin–orbit coupling, masses in compounds of Tl, Pb, Bi, Po or At can be far off, and in our tests on two lead chalcogenides were about four times the measured ones or more."}, "notes": ["A carrier's mass is the harmonic mean over directions.", "The distance to the next band is the least at one k-point, among the states within 0.1 eV of the edge.", "Spin–orbit coupling on its heavy atoms can change the masses markedly.", "Spin–orbit coupling splits a degenerate valence top, and can make the holes' density-of-states mass lighter.", "Coordinates of k are in the reciprocal axes of the conventional cell.", "The remaining notes are on the crystal's structure and ground state.", "Nearly all the compounds of Po from which the hull is built are copies of like elements' compounds, so a missing competing phase is likelier than usual.", "Without spin–orbit coupling, the gap in r²SCAN+rVV10 of a compound of Pb, Bi or Po can be far wider than the real one, as it is in PbTe and Bi₂Te₃.", "With spin–orbit coupling a gap in r²SCAN+rVV10 is usually too narrow, so it needn't be nearer the real one than the gap without."], "structure": {"cell": {"a": 3.674, "c": 22.647}, "sites": [["Ta", "3a", 0, 0, 0], ["H", "3a", 0, 0, 0.3331], ["Po", "3a", 0, 0, 0.5782], ["Po", "3a", 0, 0, 0.7549]], "relaxed_in": "r²SCAN+rVV10", "starting_structure": "a guess, made by putting other elements into another crystal's structure, with its cell estimated from like compounds, by learned potentials and a fit to DFT's volumes"}, "values": {"electron_mass_mₑ": 0.48, "electron_masses_by_direction_mₑ": {"in the ab plane": 0.54, "along c": 0.39}, "electron_density_of_states_mass_mₑ": 1.6, "effective_density_of_conduction_states_at_300_K_per_cm3": 4.9e+19, "conduction_bottom_at": "near k = (0.19, 0.19, 0)", "distance_to_the_next_conduction_band_eV": 0.99, "hole_mass_mₑ": 0.7, "hole_masses_by_direction_mₑ": {"in the ab plane": 0.51, "along c": 3.2}, "hole_density_of_states_mass_mₑ": 3.3, "effective_density_of_valence_states_at_300_K_per_cm3": 1.5e+20, "valence_top_at": "zone-boundary point k = (0, 0, 1.5)", "distance_to_the_next_valence_band_eV": 0.0}, "ground_state": {"method": "r²SCAN+rVV10", "program": "dft", "energy_above_hull_meV_per_atom": 0, "magnetic_order": "none"}, "notes_on_the_results": {"notes": ["Two bands meet at the valence top, to within 5 meV."]}, "run_times": {"this_property": ["r²SCAN+rVV10 single point with band energies, 6 runs (4 atoms, 100 k-points): from 16 s (bands at 52 k-points) to 54 s (bands at 320 k-points) on 4 vCPUs (Intel Xeon), summing to 3.6 min.", "BoltzTraP2, band interpolation and Boltzmann transport (4 atoms, 4 bands, 637 irreducible k-points): 39 s on 4 vCPUs (AMD EPYC).", "Together these used 17 vCPU-minutes."]}}